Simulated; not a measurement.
{"material": "amorphous SiO₂/largely crystalline HfO₂ with an oxide layer of 75% La and 25% Rb", "family": "dipole layers between amorphous silica and largely crystalline hafnia", "design": {"dopant": "Rb", "codopant": "La", "share": 75}, "added_cations_1e14_per_cm2": {"La": 5.44, "Rb": 1.81}, "method": "Learned potentials made this structure. NEP89 quenched the two films, and PET-MAD relaxed them, and then, with every mass set to 25 u, melted the middle of the stack at 5000 K, held it at 3200 K for 4.5 ps, cooled it to 1400 K in 9 ps and then to 100 K, and relaxed it. r²SCAN at 500 eV (PAW, Γ point, dipole correction) then relaxed it for up to 12 steps, towards 0.12 eV/Å. Atoms tagged 0 stayed where the potentials put them, and those tagged 2 moved as one body. The undoped stacks' and crystalline oxides' values were calculated beforehand in the DFT code, with the same PAW files. A threshold shift is the vacuum step of a blank, which is the same stack with a layer of HfO₂, less this stack's.", "check_against_measurements": "This method missed its check: for six elements, differences between mean shifts were 0.32 V off, where 0.25 was allowed and predicting no change gives 0.44. That supports a large change's direction, and not its size. The other quantities are unchecked. No measured shift was compared for Rb.", "limits": "There is no silicon channel, gate metal or fixed charge, and the layer was put at the interface by hand. The potentials have no explicit long-range electrostatics. PET-MAD's energies favour large dipoles more than r²SCAN's do, so it probably exaggerates differences between layers. The slab's free faces can set its gap. The melt's height is fixed by an assumed volume for each oxide, which the added thickness mostly repeats.", "note": "This is one small glass. Its step scatters from glass to glass by 0.6 to 1.2 V, depending on the layer, so only the mean of many is a prediction. A state's shares are as the DFT code divides it among the atoms, and another division would give other shares.", "zero_of_the_shifts": "The blank only adds HfO₂ to HfO₂, which should shift nothing, yet its vacuum step lies 0.26 ± 0.05 V from that of the stack with no layer, for an unknown cause. So the zero of these shifts is unsure by about that much, and those from the blank were mostly more negative than the measured ones.", "threshold_shift_of_all_cells_V": {"mean": -1.153, "standard_error": 0.085, "cells": 126, "mean_from_the_stack_with_no_layer": -0.885}, "r2SCAN": {"vacuum_step_hafnia_less_silica_eV": -1.044, "slab_gap_eV": 3.547, "highest_filled_state_shares": {"Si": 0.06, "O": 0.93, "Hf": 0.0, "La": 0.0, "Rb": 0.01}, "lowest_empty_state_shares": {"Si": 0.07, "O": 0.42, "Hf": 0.01, "La": 0.48, "Rb": 0.01}, "threshold_shift_V": -0.808, "largest_force_left_eV_per_angstrom": 1.115, "dopants": {"La": {"effective_coordination_number": 4.91, "oxygen_bond_angstrom": 2.412, "share_of_its_oxygens_on_Si": 0.58, "share_of_its_oxygens_on_Hf": 0.46}, "Rb": {"effective_coordination_number": 6.69, "oxygen_bond_angstrom": 2.969, "share_of_its_oxygens_on_Si": 0.82, "share_of_its_oxygens_on_Hf": 0.24}}, "Si_O_Si_bridges": 40, "oxygens_on_one_Si": 16, "O_O_bonds": 0}, "structure_from_the_learned_potentials": {"cell_angstrom": [10.5, 10.5, 30.0], "elements": "Si Si Si O O O O O Si O O O O O O O O O Si O Si O O O Si O O O O O Si O Si O O Si Si O Si Si Si O O O Si O O O Si O O Si O Si Si O O O O O O O O Si O O O Si Si O Si Si Hf O O Hf Hf O Hf O O O O O O Hf O Hf O Hf Hf O O Hf Hf O O O O Hf O O Hf O O O O Hf Hf Hf O Hf O O O O O Hf O O O O O Hf O Hf Hf O Hf O O O Hf O Hf O O O O O Hf O O O O La O O O Rb La O La La O La La O O O O Rb", "tags": "101000110010010110110100101010110101100011110110011011010001100101011000122122212221121222221212122211121121112211112121112121221111222221211121111111111111111111", "positions_angstrom": [[4.131, 5.577, 12.078], [5.356, 6.507, 6.108], [5.653, 1.361, 9.372], [4.18, 5.397, 5.948], [1.628, 4.806, 5.876], [1.114, 8.47, 8.043], [4.763, 1.662, 10.707], [2.658, 5.127, 12.65], [8.049, 5.33, 6.32], [6.78, 2.412, 8.773], [2.808, 1.355, 12.477], [6.089, 2.103, 6.256], [2.906, 4.525, 8.172], [0.37, 8.125, 14.855], [0.042, 10.028, 6.244], [8.356, 9.154, 18.243], [0.802, 7.085, 12.23], [6.75, 5.894, 5.515], [3.033, 5.55, 9.4], [5.238, 4.827, 12.995], [1.043, 8.726, 6.45], [5.66, 8.052, 9.928], [2.514, 9.02, 5.891], [9.442, 9.755, 8.576], [0.71, 1.123, 9.731], [4.476, 9.098, 7.795], [4.236, 7.189, 12.113], [7.927, 3.803, 6.829], [3.39, 9.731, 11.077], [8.487, 1.21, 7.026], [9.615, 3.675, 10.985], [2.27, 1.382, 9.95], [0.017, 8.71, 9.2], [0.223, 4.417, 12.04], [3.513, 2.834, 6.235], [3.361, 0.907, 11.054], [8.085, 0.051, 17.442], [0.571, 7.324, 5.79], [4.574, 1.642, 6.608], [4.758, 7.742, 8.629], [10.476, 6.636, 15.425], [8.489, 3.363, 12.065], [6.426, 0.003, 9.729], [5.679, 9.37, 12.169], [0.358, 5.767, 6.229], [10.31, 2.257, 10.502], [0.577, 9.958, 10.276], [5.62, 6.753, 7.691], [9.351, 6.058, 8.755], [1.66, 5.566, 10.242], [9.171, 4.809, 9.851], [4.083, 9.208, 6.214], [4.201, 5.152, 10.495], [1.309, 5.647, 11.832], [9.804, 0.37, 7.448], [9.792, 7.349, 9.636], [4.896, 7.964, 5.489], [0.142, 5.61, 7.85], [4.504, 1.344, 8.213], [8.033, 8.847, 11.134], [7.229, 3.97, 14.639], [0.369, 1.413, 8.152], [4.37, 0.25, 5.79], [5.651, 4.3, 14.518], [9.456, 5.36, 5.494], [4.832, 2.928, 14.924], [3.315, 7.041, 8.795], [4.153, 8.829, 12.273], [6.578, 9.212, 10.738], [8.207, 6.273, 7.641], [3.06, 4.377, 6.548], [7.349, 2.369, 7.237], [4.969, 1.775, 16.713], [9.833, 5.261, 24.454], [6.337, 8.068, 24.51], [8.072, 10.096, 20.431], [1.087, 9.219, 24.079], [9.835, 0.011, 24.456], [8.084, 3.968, 24.083], [6.101, 4.09, 20.318], [1.085, 7.749, 22.688], [1.084, 5.225, 22.496], [2.834, 5.261, 24.45], [3.248, 9.065, 13.573], [6.321, 9.246, 20.401], [2.835, 1.386, 22.98], [6.382, 1.213, 20.881], [8.087, 9.218, 24.083], [6.332, 2.818, 24.511], [6.334, 1.382, 22.985], [1.085, 3.969, 24.078], [8.083, 2.498, 22.697], [8.047, 1.062, 18.823], [2.836, 6.635, 22.98], [7.914, 5.265, 20.415], [4.594, 10.474, 22.498], [8.441, 3.56, 19.358], [2.836, 8.071, 24.506], [4.59, 5.226, 22.498], [4.586, 3.969, 24.081], [3.476, 0.666, 15.97], [2.833, 6.497, 20.866], [0.989, 10.279, 20.338], [8.086, 7.748, 22.694], [3.279, 3.081, 17.245], [9.852, 6.094, 20.73], [8.084, 5.222, 22.5], [2.857, 7.91, 18.936], [9.843, 7.542, 18.889], [2.646, 2.425, 19.068], [4.588, 7.75, 22.692], [9.833, 1.383, 22.983], [5.322, 5.494, 15.576], [8.113, 6.364, 18.795], [2.77, 9.185, 20.596], [6.311, 3.192, 17.45], [8.084, 10.473, 22.5], [6.576, 2.491, 19.325], [6.334, 5.259, 24.457], [4.698, 1.51, 18.842], [6.661, 0.372, 16.716], [9.866, 1.052, 20.771], [1.084, 10.474, 22.496], [9.842, 2.3, 18.334], [9.838, 8.071, 24.506], [4.595, 10.259, 20.259], [4.589, 9.219, 24.081], [1.083, 2.498, 22.689], [1.263, 5.144, 20.364], [2.644, 7.8, 16.885], [4.223, 9.31, 18.552], [9.498, 3.415, 16.738], [6.336, 6.633, 22.984], [4.586, 2.5, 22.691], [9.834, 6.634, 22.982], [6.336, 0.009, 24.459], [2.836, 0.012, 24.449], [4.201, 6.301, 18.62], [2.833, 2.821, 24.504], [6.332, 6.474, 20.908], [4.604, 5.481, 20.383], [3.103, 4.037, 20.186], [9.836, 2.821, 24.508], [2.75, 1.202, 20.739], [1.152, 5.491, 15.372], [9.393, 3.57, 14.181], [0.798, 3.525, 19.207], [1.163, 6.402, 18.866], [9.731, 8.913, 20.513], [7.924, 6.484, 12.257], [2.518, 2.162, 14.459], [9.866, 6.944, 16.928], [7.833, 5.104, 16.824], [1.316, 9.805, 16.429], [0.9, 0.631, 14.508], [1.027, 9.306, 12.88], [3.119, 5.559, 16.602], [0.962, 8.959, 18.684], [9.185, 5.833, 14.75], [1.13, 1.086, 18.557], [9.478, 0.639, 16.86], [5.122, 8.679, 15.792]]}, "structure_after_r2SCAN": {"cell_angstrom": [10.5, 10.5, 30.0], "elements": "Si Si Si O O O O O Si O O O O O O O O O Si O Si O O O Si O O O O O Si O Si O O Si Si O Si Si Si O O O Si O O O Si O O Si O Si Si O O O O O O O O Si O O O Si Si O Si Si Hf O O Hf Hf O Hf O O O O O O Hf O Hf O Hf Hf O O Hf Hf O O O O Hf O O Hf O O O O Hf Hf Hf O Hf O O O O O Hf O O O O O Hf O Hf Hf O Hf O O O Hf O Hf O O O O O Hf O O O O La O O O Rb La O La La O La La O O O O Rb", "tags": "101000110010010110110100101010110101100011110110011011010001100101011000122122212221121222221212122211121121112211112121112121221111222221211121111111111111111111", "positions_angstrom": [[3.919, 5.902, 11.96], [5.356, 6.507, 6.108], [5.624, 1.413, 9.388], [4.18, 5.397, 5.948], [1.628, 4.806, 5.876], [1.114, 8.47, 8.043], [4.721, 1.833, 10.693], [2.474, 5.418, 12.607], [8.049, 5.33, 6.32], [6.78, 2.412, 8.773], [2.788, 1.405, 12.521], [6.089, 2.103, 6.256], [2.906, 4.525, 8.172], [-0.294, 9.253, 14.623], [0.042, 10.028, 6.244], [7.546, 10.49, 18.189], [0.521, 7.224, 12.152], [6.75, 5.894, 5.515], [2.958, 5.578, 9.371], [5.099, 5.51, 12.966], [1.043, 8.726, 6.45], [5.717, 8.047, 9.886], [2.514, 9.02, 5.891], [9.442, 9.755, 8.576], [0.638, 1.203, 9.753], [4.476, 9.098, 7.795], [3.742, 7.479, 11.7], [7.927, 3.803, 6.829], [3.372, 9.943, 10.976], [8.487, 1.21, 7.026], [9.507, 3.719, 11.086], [2.161, 1.588, 10.028], [0.017, 8.71, 9.2], [0.208, 4.49, 12.0], [3.513, 2.834, 6.235], [3.318, 1.092, 11.048], [7.276, 1.37, 17.365], [0.571, 7.324, 5.79], [4.574, 1.642, 6.608], [4.758, 7.742, 8.629], [9.858, 7.84, 15.398], [8.423, 3.444, 12.197], [6.353, 0.051, 9.777], [5.644, 9.343, 12.12], [0.358, 5.767, 6.229], [10.172, 2.298, 10.508], [0.577, 10.005, 10.252], [5.62, 6.753, 7.691], [9.351, 6.058, 8.755], [1.558, 5.722, 10.158], [9.112, 4.845, 9.885], [4.083, 9.208, 6.214], [4.072, 5.173, 10.504], [1.111, 5.822, 11.715], [9.804, 0.37, 7.448], [9.769, 7.365, 9.619], [4.896, 7.964, 5.489], [0.142, 5.61, 7.85], [4.504, 1.344, 8.213], [8.053, 8.921, 11.105], [6.731, 4.766, 14.809], [0.369, 1.413, 8.152], [4.37, 0.25, 5.79], [5.222, 5.234, 14.583], [9.456, 5.36, 5.494], [4.176, 4.057, 14.951], [3.315, 7.041, 8.795], [4.058, 9.018, 12.165], [6.587, 9.232, 10.715], [8.207, 6.273, 7.641], [3.06, 4.377, 6.548], [7.349, 2.369, 7.237], [4.129, 3.019, 16.772], [9.035, 6.721, 24.401], [5.538, 9.528, 24.456], [7.256, 11.522, 20.395], [0.289, 10.679, 24.025], [9.037, 1.471, 24.402], [7.286, 5.429, 24.03], [5.277, 5.558, 20.157], [0.287, 9.21, 22.635], [0.285, 6.685, 22.443], [2.036, 6.722, 24.396], [3.213, 9.234, 13.5], [5.524, 10.674, 20.385], [2.037, 2.846, 22.926], [5.65, 2.64, 20.836], [7.289, 10.678, 24.03], [5.534, 4.279, 24.457], [5.536, 2.842, 22.932], [0.286, 5.43, 24.024], [7.284, 3.958, 22.643], [7.305, 2.415, 18.716], [2.038, 8.096, 22.926], [7.11, 6.715, 20.349], [3.795, 11.935, 22.444], [7.665, 4.941, 19.458], [2.038, 9.532, 24.452], [3.792, 6.686, 22.445], [3.787, 5.429, 24.027], [2.677, 1.906, 16.0], [2.053, 7.959, 20.818], [0.203, 11.653, 20.28], [7.288, 9.208, 22.64], [2.598, 4.484, 17.304], [9.042, 7.55, 20.694], [7.286, 6.682, 22.446], [2.056, 9.328, 18.774], [9.039, 8.946, 18.791], [1.871, 3.868, 19.082], [3.789, 9.21, 22.638], [9.035, 2.843, 22.929], [4.951, 6.568, 15.457], [7.361, 7.722, 18.691], [1.949, 10.614, 20.494], [5.559, 4.444, 17.397], [7.286, 11.933, 22.447], [5.828, 3.916, 19.272], [5.536, 6.72, 24.404], [3.904, 2.899, 18.905], [5.814, 1.66, 16.708], [9.072, 2.532, 20.675], [0.285, 11.935, 22.442], [9.109, 3.685, 18.6], [9.04, 9.531, 24.453], [3.788, 11.678, 20.214], [3.79, 10.679, 24.027], [0.285, 3.958, 22.635], [0.481, 6.628, 20.336], [1.9, 9.256, 16.783], [3.482, 10.716, 18.514], [8.838, 4.583, 16.897], [5.538, 8.093, 22.93], [3.787, 3.96, 22.637], [9.036, 8.094, 22.928], [5.537, 1.469, 24.405], [2.038, 1.472, 24.395], [3.402, 7.7, 18.513], [2.035, 4.282, 24.45], [5.541, 7.923, 20.852], [3.814, 6.95, 20.32], [2.327, 5.508, 20.139], [9.037, 4.281, 24.454], [1.972, 2.64, 20.731], [0.68, 6.92, 15.436], [8.756, 3.641, 14.622], [0.016, 4.937, 19.336], [0.35, 7.856, 18.841], [8.957, 10.37, 20.444], [7.732, 6.47, 12.075], [2.197, 3.06, 13.859], [9.15, 8.319, 16.822], [7.294, 6.384, 16.66], [0.533, 11.222, 16.339], [0.182, 2.237, 14.484], [0.964, 9.374, 12.782], [2.601, 6.818, 16.448], [0.156, 10.398, 18.566], [8.699, 6.846, 14.799], [0.341, 2.489, 18.558], [8.564, 1.826, 16.506], [4.584, 9.85, 15.95]]}, "run_times": ["melt and quench of 2 cells with the learned potential PET-MAD, 64 runs (162 atoms): 1,971 to 5,144 s each on 4 vCPUs (AMD EPYC, Intel Xeon).", "r²SCAN relaxation, 126 runs (162 atoms): 99 to 1,410 s each on 16 vCPUs (AMD EPYC, Intel Xeon).", "HSE06 single point, 4 runs (162 atoms): 381 to 1,614 s each on 16 vCPUs (AMD EPYC, Intel Xeon)."]}